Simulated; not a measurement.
{"material": "amorphous SiO₂/largely crystalline HfO₂ with an oxide layer of 50% Ga and 50% Sr", "family": "dipole layers between amorphous silica and largely crystalline hafnia", "design": {"dopant": "Sr", "codopant": "Ga", "share": 50}, "added_cations_1e14_per_cm2": {"Ga": 3.63, "Sr": 3.63}, "method": "Learned potentials made this structure. NEP89 quenched the two films, and PET-MAD relaxed them, and then, with every mass set to 25 u, melted the middle of the stack at 5000 K, held it at 3200 K for 4.5 ps, cooled it to 1400 K in 9 ps and then to 100 K, and relaxed it. r²SCAN at 500 eV (PAW, Γ point, dipole correction) then relaxed it for up to 12 steps, towards 0.12 eV/Å. Atoms tagged 0 stayed where the potentials put them, and those tagged 2 moved as one body. The undoped stacks' and crystalline oxides' values were calculated beforehand in the DFT code, with the same PAW files. A threshold shift is the vacuum step of a blank, which is the same stack with a layer of HfO₂, less this stack's.", "check_against_measurements": "This method missed its check: for six elements, differences between mean shifts were 0.32 V off, where 0.25 was allowed and predicting no change gives 0.44. That supports a large change's direction, and not its size. The other quantities are unchecked. No measured shift was compared for Ga. Measured with Sr alone, in other stacks: the most negative of five caps of unknown dose (Kirsch et al., Applied Physics Letters, 2008), whose shifts were 0.25 to 0.6 V in size (Sivasubramani et al., VLSI Symposium 2007).", "limits": "There is no silicon channel, gate metal or fixed charge, and the layer was put at the interface by hand. The potentials have no explicit long-range electrostatics. PET-MAD's energies favour large dipoles more than r²SCAN's do, so it probably exaggerates differences between layers. The slab's free faces can set its gap. The melt's height is fixed by an assumed volume for each oxide, which the added thickness mostly repeats.", "note": "This is one small glass. Its step scatters from glass to glass by 0.6 to 1.2 V, depending on the layer, so only the mean of many is a prediction. A state's shares are as the DFT code divides it among the atoms, and another division would give other shares.", "zero_of_the_shifts": "The blank only adds HfO₂ to HfO₂, which should shift nothing, yet its vacuum step lies 0.26 ± 0.05 V from that of the stack with no layer, for an unknown cause. So the zero of these shifts is unsure by about that much, and those from the blank were mostly more negative than the measured ones.", "threshold_shift_of_all_cells_V": {"mean": -0.615, "standard_error": 0.08, "cells": 128, "mean_from_the_stack_with_no_layer": -0.35}, "r2SCAN": {"vacuum_step_hafnia_less_silica_eV": -2.331, "slab_gap_eV": 2.159, "highest_filled_state_shares": {"O": 0.95, "Si": 0.04, "Hf": 0.0, "Sr": 0.01, "Ga": 0.0}, "lowest_empty_state_shares": {"O": 0.4, "Si": 0.0, "Hf": 0.59, "Sr": 0.0, "Ga": 0.01}, "threshold_shift_V": 0.641, "largest_force_left_eV_per_angstrom": 0.025, "dopants": {"Ga": {"effective_coordination_number": 3.99, "oxygen_bond_angstrom": 1.856, "share_of_its_oxygens_on_Si": 0.31, "share_of_its_oxygens_on_Hf": 0.62}, "Sr": {"effective_coordination_number": 5.45, "oxygen_bond_angstrom": 2.609, "share_of_its_oxygens_on_Si": 0.5, "share_of_its_oxygens_on_Hf": 0.5}}, "Si_O_Si_bridges": 44, "oxygens_on_one_Si": 9, "O_O_bonds": 0}, "structure_from_the_learned_potentials": {"cell_angstrom": [10.5, 10.5, 29.0], "elements": "O O O O O O O O O Si O O Si Si O Si Si Si O O O O O O O Si O O O O O Si O O O O O O O O O O Si Si Si O Si O O O Si O O O Si Si O O Si Si Si O Si O Si Si O O Si O Si Si O Hf O O O O O O O Hf Hf O O O Hf Hf O Hf O O O Hf Hf O Hf O O O Hf O O O O O O Hf O O O O Hf O O Hf O Hf Hf O O O O Hf O Hf O O O O O Hf O Hf Hf O Hf Hf O Hf O Hf O O O O Sr Sr Sr Ga Ga Sr Ga O Ga O O O O O O O", "tags": "100100010010101110101101110110001101111000110010000000101110111110110000222121121221112121122211111112121211212221111122122112111222221221222122111111111111111111", "positions_angstrom": [[0.815, 2.576, 12.838], [7.977, 2.748, 6.925], [0.426, 9.484, 7.507], [4.567, 6.0, 13.187], [2.584, 2.646, 5.798], [4.185, 0.449, 6.259], [9.515, 9.741, 5.321], [1.561, 5.629, 9.918], [2.039, 4.202, 7.824], [7.746, 1.691, 8.121], [9.267, 9.17, 13.548], [6.371, 1.012, 7.664], [2.51, 0.62, 9.504], [0.568, 9.525, 5.881], [3.91, 3.533, 12.29], [5.474, 5.762, 9.546], [1.096, 6.278, 11.371], [9.56, 9.828, 8.295], [3.271, 2.015, 10.147], [1.297, 8.131, 5.384], [8.621, 6.337, 10.043], [3.465, 9.842, 9.766], [8.597, 4.931, 5.684], [7.936, 8.188, 11.696], [7.498, 1.859, 9.756], [1.752, 1.4, 13.43], [0.085, 3.268, 6.296], [5.518, 5.129, 11.017], [5.694, 7.355, 9.515], [8.351, 9.051, 7.54], [9.152, 0.88, 8.125], [5.559, 10.349, 6.917], [3.025, 1.037, 12.496], [0.054, 7.484, 11.249], [2.138, 6.81, 7.559], [1.049, 0.658, 10.136], [9.405, 9.109, 9.732], [5.536, 1.659, 11.557], [0.328, 5.01, 12.023], [9.245, 4.48, 8.267], [2.243, 1.184, 7.95], [7.773, 6.522, 7.635], [9.093, 7.798, 10.636], [3.791, 7.449, 12.654], [9.147, 3.828, 6.759], [1.614, 5.299, 5.501], [3.975, 2.041, 11.613], [8.038, 7.598, 5.298], [1.598, 0.23, 5.548], [6.657, 4.666, 8.894], [1.607, 3.85, 6.306], [4.051, 5.562, 8.817], [10.165, 6.702, 6.664], [6.602, 9.758, 5.777], [6.746, 0.838, 10.848], [1.216, 6.734, 6.224], [0.813, 0.143, 13.8], [6.309, 3.981, 13.335], [4.952, 8.928, 9.801], [2.69, 1.112, 6.38], [5.122, 4.635, 12.474], [2.364, 6.784, 12.174], [7.879, 9.435, 12.736], [3.61, 8.102, 14.117], [10.045, 10.037, 14.642], [8.066, 5.465, 8.815], [6.142, 9.957, 10.329], [7.867, 0.386, 11.959], [8.619, 6.443, 6.262], [5.19, 9.317, 8.149], [2.451, 5.576, 8.572], [8.099, 9.102, 5.928], [5.566, 3.934, 21.885], [4.096, 7.434, 23.272], [2.801, 2.187, 23.647], [6.789, 5.686, 20.175], [5.243, 9.184, 23.698], [1.636, 5.662, 20.032], [6.685, 9.436, 13.836], [8.096, 3.935, 21.695], [5.105, 0.672, 15.992], [6.683, 5.684, 22.176], [1.432, 2.187, 22.172], [1.49, 2.35, 20.01], [3.973, 3.414, 16.781], [1.4, 7.701, 17.73], [1.433, 9.186, 22.17], [0.482, 4.085, 19.5], [10.494, 2.184, 23.699], [2.768, 0.551, 19.44], [1.388, 4.243, 17.755], [2.802, 9.188, 23.645], [2.8, 5.69, 23.646], [4.096, 0.434, 23.275], [7.704, 4.007, 19.488], [4.386, 1.671, 19.015], [5.469, 2.148, 17.323], [3.822, 9.29, 18.997], [2.164, 0.926, 17.567], [9.41, 5.46, 19.786], [5.439, 8.155, 18.562], [2.846, 7.436, 21.688], [4.119, 6.684, 18.715], [5.241, 5.683, 23.697], [9.593, 1.032, 18.538], [8.051, 5.687, 23.651], [6.18, 3.814, 18.327], [10.348, 4.704, 16.372], [0.316, 3.936, 21.886], [6.835, 9.029, 19.946], [0.317, 7.436, 21.885], [10.495, 9.186, 23.698], [9.347, 7.435, 23.278], [9.312, 8.752, 18.885], [7.306, 2.085, 20.053], [2.146, 2.608, 16.543], [0.09, 2.59, 16.127], [6.669, 9.902, 15.745], [4.095, 3.933, 23.276], [8.096, 0.435, 21.693], [1.562, 9.34, 20.09], [8.052, 2.187, 23.652], [8.098, 7.434, 21.693], [8.901, 1.817, 16.836], [6.729, 5.754, 15.522], [6.684, 2.186, 22.177], [9.565, 6.502, 16.817], [8.205, 8.66, 16.273], [2.476, 1.751, 14.836], [2.846, 0.436, 21.689], [5.568, 0.436, 21.885], [9.349, 0.434, 23.276], [0.318, 0.435, 21.881], [1.431, 5.687, 22.172], [2.373, 7.629, 19.377], [5.243, 2.184, 23.702], [6.684, 9.185, 22.175], [8.102, 0.247, 19.464], [5.57, 7.434, 21.884], [9.346, 3.935, 23.279], [8.052, 9.188, 23.65], [8.369, 7.172, 19.676], [2.844, 3.936, 21.691], [10.493, 5.686, 23.7], [0.346, 9.31, 15.85], [1.386, 4.702, 15.086], [2.932, 9.764, 15.683], [0.506, 2.891, 10.272], [4.069, 4.291, 19.5], [7.335, 4.17, 14.792], [7.754, 6.917, 16.397], [4.263, 6.15, 15.594], [0.368, 4.181, 13.612], [5.412, 8.503, 16.617], [10.181, 8.319, 17.239], [9.227, 4.411, 14.633], [7.112, 6.977, 18.139], [8.869, 0.515, 15.288], [9.241, 3.696, 18.072], [7.243, 2.788, 16.059], [4.446, 8.245, 11.427], [7.153, 0.594, 17.664]]}, "structure_after_r2SCAN": {"cell_angstrom": [10.5, 10.5, 29.0], "elements": "O O O O O O O O O Si O O Si Si O Si Si Si O O O O O O O Si O O O O O Si O O O O O O O O O O Si Si Si O Si O O O Si O O O Si Si O O Si Si Si O Si O Si Si O O Si O Si Si O Hf O O O O O O O Hf Hf O O O Hf Hf O Hf O O O Hf Hf O Hf O O O Hf O O O O O O Hf O O O O Hf O O Hf O Hf Hf O O O O Hf O Hf O O O O O Hf O Hf Hf O Hf Hf O Hf O Hf O O O O Sr Sr Sr Ga Ga Sr Ga O Ga O O O O O O O", "tags": "100100010010101110101101110110001101111000110010000000101110111110110000222121121221112121122211111112121211212221111122122112111222221221222122111111111111111111", "positions_angstrom": [[0.999, 2.769, 12.779], [7.977, 2.748, 6.925], [0.426, 9.484, 7.507], [4.612, 6.087, 13.196], [2.584, 2.646, 5.798], [4.185, 0.449, 6.259], [9.515, 9.741, 5.321], [1.59, 5.622, 9.932], [2.039, 4.202, 7.824], [7.746, 1.691, 8.121], [9.469, 9.355, 13.536], [6.371, 1.012, 7.664], [2.587, 0.699, 9.519], [0.568, 9.525, 5.881], [4.049, 3.598, 12.28], [5.482, 5.789, 9.532], [1.15, 6.355, 11.348], [9.56, 9.828, 8.295], [3.461, 2.065, 10.093], [1.297, 8.131, 5.384], [8.632, 6.361, 10.04], [3.498, 9.889, 9.777], [8.597, 4.931, 5.684], [8.071, 8.21, 11.781], [7.521, 1.9, 9.74], [1.932, 1.598, 13.368], [0.085, 3.268, 6.296], [5.601, 5.218, 11.027], [5.69, 7.379, 9.516], [8.351, 9.051, 7.54], [9.152, 0.88, 8.125], [5.559, 10.349, 6.917], [3.181, 1.126, 12.465], [0.14, 7.567, 11.146], [2.138, 6.81, 7.559], [1.164, 0.816, 10.221], [9.384, 9.153, 9.742], [5.68, 1.706, 11.606], [0.323, 5.153, 12.033], [9.245, 4.48, 8.267], [2.243, 1.184, 7.95], [7.773, 6.522, 7.635], [9.135, 7.818, 10.622], [3.836, 7.523, 12.645], [9.147, 3.828, 6.759], [1.614, 5.299, 5.501], [4.128, 2.12, 11.57], [8.038, 7.598, 5.298], [1.598, 0.23, 5.548], [6.657, 4.666, 8.894], [1.607, 3.85, 6.306], [4.051, 5.562, 8.817], [10.165, 6.702, 6.664], [6.602, 9.758, 5.777], [6.825, 0.858, 10.833], [1.216, 6.734, 6.224], [0.99, 0.367, 13.784], [6.421, 4.163, 13.381], [4.978, 8.968, 9.798], [2.69, 1.112, 6.38], [5.214, 4.74, 12.487], [2.414, 6.847, 12.166], [8.063, 9.527, 12.726], [3.678, 8.213, 14.099], [10.234, 10.256, 14.617], [8.066, 5.465, 8.815], [6.193, 9.986, 10.328], [8.008, 0.429, 11.888], [8.619, 6.443, 6.262], [5.19, 9.317, 8.149], [2.451, 5.576, 8.572], [8.099, 9.102, 5.928], [5.911, 4.254, 21.846], [4.441, 7.754, 23.234], [3.145, 2.507, 23.609], [7.098, 5.996, 20.136], [5.588, 9.504, 23.659], [1.962, 5.978, 19.989], [6.886, 9.594, 13.843], [8.44, 4.255, 21.656], [5.374, 0.993, 15.921], [7.027, 6.004, 22.137], [1.777, 2.507, 22.134], [1.794, 2.674, 19.972], [4.244, 3.745, 16.7], [1.654, 7.98, 17.727], [1.778, 9.506, 22.132], [0.794, 4.419, 19.456], [10.839, 2.504, 23.66], [3.053, 0.891, 19.36], [1.644, 4.546, 17.693], [3.146, 9.509, 23.606], [3.144, 6.01, 23.608], [4.441, 0.754, 23.236], [8.003, 4.31, 19.434], [4.672, 2.009, 18.977], [5.73, 2.461, 17.246], [4.111, 9.625, 18.95], [2.483, 1.269, 17.488], [9.716, 5.784, 19.719], [5.718, 8.488, 18.49], [3.191, 7.756, 21.649], [4.41, 7.013, 18.637], [5.586, 6.003, 23.659], [9.87, 1.286, 18.464], [8.395, 6.007, 23.613], [6.479, 4.108, 18.287], [10.58, 4.984, 16.335], [0.661, 4.256, 21.847], [7.131, 9.324, 19.907], [0.662, 7.756, 21.846], [10.839, 9.506, 23.659], [9.692, 7.755, 23.239], [9.589, 9.05, 18.853], [7.63, 2.401, 20.023], [2.413, 2.935, 16.426], [0.342, 2.846, 16.095], [6.939, 10.214, 15.696], [4.44, 4.253, 23.237], [8.441, 0.756, 21.655], [1.874, 9.661, 20.056], [8.397, 2.508, 23.614], [8.442, 7.754, 21.655], [9.161, 2.096, 16.788], [6.975, 6.041, 15.481], [7.028, 2.506, 22.139], [9.813, 6.783, 16.786], [8.444, 8.955, 16.258], [2.687, 2.008, 14.749], [3.191, 0.756, 21.65], [5.913, 0.756, 21.847], [9.694, 0.754, 23.238], [0.662, 0.756, 21.843], [1.776, 6.007, 22.133], [2.681, 7.955, 19.334], [5.588, 2.505, 23.664], [7.029, 9.505, 22.136], [8.381, 0.544, 19.415], [5.915, 7.755, 21.846], [9.691, 4.255, 23.241], [8.396, 9.508, 23.612], [8.637, 7.476, 19.624], [3.188, 4.256, 21.653], [10.838, 6.006, 23.662], [0.57, 9.577, 15.828], [1.617, 4.88, 15.044], [3.208, 10.055, 15.532], [0.526, 3.005, 10.21], [4.389, 4.617, 19.45], [7.541, 4.444, 14.755], [8.005, 7.209, 16.342], [4.497, 6.398, 15.61], [0.549, 4.34, 13.602], [5.66, 8.832, 16.559], [10.443, 8.593, 17.22], [9.432, 4.644, 14.644], [7.368, 7.283, 18.087], [9.073, 0.774, 15.237], [9.509, 3.977, 18.023], [7.488, 3.062, 16.029], [4.493, 8.312, 11.429], [7.397, 0.902, 17.65]]}, "run_times": ["melt and quench of 2 cells with the learned potential PET-MAD, 64 runs (162 atoms): 2,303 to 5,479 s each on 4 vCPUs (AMD EPYC, Intel Xeon).", "r²SCAN relaxation, 128 runs (162 atoms): 106 to 926 s each on 16 vCPUs (AMD EPYC, Intel Xeon).", "HSE06 single point, 4 runs (162 atoms): 407 to 569 s each on 16 vCPUs (AMD EPYC)."]}